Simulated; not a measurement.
{"title": "On GaN(0001), with three F for every four top Ga atoms, one Ga atom takes 2 Me₂amd in exchange for the surface's halide", "sort": "ligand exchange", "process": "A model of a step in thermal atomic layer etching. Materials and reagents are varied systematically, so this pair needn't be a known or workable etch.", "surface": "GaN(0001), with three F for every four top Ga atoms. The reacting atom is one of the top Ga atoms, chosen for its bonds to F. It starts with 3 N and 3 F as neighbours, of which no F is terminal.", "notation": "Each energy is that of its equation's right side less the left, so it's negative where energy is released. What isn't in square brackets is a gas. Me₂amd is N,N'-dimethylacetamidinate.", "series": [{"series": "On fluorides and fluorinated surfaces, a metal atom takes 2 Me₂amd in exchange for the surface's halide", "what_changes": "the surface", "here": "GaN(0001), with three F for every four top Ga atoms"}, {"series": "On GaN(0001), with three F for every four top Ga atoms, one Ga atom takes 2 of an anionic ligand in exchange for the surface's halide", "what_changes": "the ligand", "here": "Me₂amd"}, {"series": "On GaN(0001), with three F for every four top Ga atoms, one Ga atom takes one Me₂amd after another", "what_changes": "their number", "here": 2}], "method": {"slab": "The slab was cut from the bulk crystal, with 4 bilayers, and H on three in four of the back's N atoms, which fills its bands. The lowest 2 bilayers and those H are held. A search with a learned potential then led to a lower form of its top, which DFT confirmed and relaxed. For this record DFT relaxed all but the 76 held atoms of the slab's 152 (Ga₆₄N₆₄H₁₂F₁₂), in a periodic cell of 12.71 by 12.71 Å at 120° (1.40 nm²) that is 30 Å high.", "dft": "Plane-wave PAW DFT in our DFT code, with a cutoff of 570 eV (around which the plane waves fade out), the Γ point alone, Gaussian smearing of 0.02 eV and a dipole correction. Each gas is one molecule in a box, at the same cutoff. Structures were converged on r²SCAN+rVV10's own forces, to 0.03 eV/Å unless a doubt says otherwise, by our optimiser, in which a learned potential only chooses the next point. Each energy is then a single point with a search for lower electronic states, magnetic ones included. The values in HSE06-D3(BJ), rev-vdW-DF2, RPBE and ωB97M-V are such single points on r²SCAN+rVV10's structures, and not those methods' own minima or saddles. RPBE has no dispersion term, so can put a state that dispersion binds, as it does a large adsorbed molecule, far too high.", "search": "Each changed surface was searched with the potential PET-MAD-S 1.6, learned from r²SCAN without spin, with D3(BJ) added, in 192 to 576 relaxations from random starts, short hot dynamics, ligands placed anew and hops of anions. Only forms in which every ligand is whole and bonded to the reacting atom, and no other metal atom has moved by over 1.6 Å, were counted. Those counts include a deeper search, from new starts and with more moves of anions, for the surface with 2 Me₂amd on its Ga atom and 2 F fewer. More starts were then made from these states' forms and their relatives' (with other ligands, or more or fewer, on this slab or a like one), and most were first relaxed and ranked with a second learned potential. Such a start led DFT to the given form of [the surface with 2 Me₂amd on its Ga atom and 2 F fewer]. This record's counts and times leave out that ranking, and the starts that weren't kept. Molecules' shapes and spins were searched with the learned potential OrbMol-v2. DFT relaxed the lowest one or few of each, and its own lowest is given. A lower form may exist."}, "known_errors": ["This sort missed our check against the temperatures at which chlorosilanes and TiCl₄ begin to etch fluoride powders, which tests only an order. Over 17 cases, the energy of an atom's whole removal from one flat face in r²SCAN+rVV10 put 28 of 38 like pairs (74%) in the measured order, where the mark was 75% and chance gives 50%. Those cases rest on seven slabs, and no other ligand or sort of surface was tested.", "A search with twice the effort and another seed led DFT to a form of one of the changed surfaces over 0.1 eV lower in 11 of 46 repeated cases (by up to 1.33 eV). Those repeats were made without any deeper search. On halides, slabs with 1.5 to 2.1 times the atoms changed 12 cases' energies by 0.076 eV on average (2.1% of their mean size), and by at most 0.22. VASP, on the same structures and where it found the same total moments, changed 26 cases' energies by 0.035 eV on average (1.3% of their mean size), and by at most 0.18. A finer k-mesh changed 24 cases' energies by 0.007 eV on average (0.2% of their mean size), and by at most 0.08.", "With two or more ligands on the atom, one search alone can miss a far lower form. ", "Molecules and crystals passed our check of the changes between like cases, against measured or tabulated enthalpies, which include the vibrations that these energies lack. r²SCAN+rVV10's mean errors, with their shares of the enthalpies' mean size, were 0.17 eV (5%) for 19 sublimations of halides, 0.10 eV (9%) for 13 gaseous dimers and adducts, 0.31 eV (33%) for 9 gas reactions that each exchange two to four F for Cl (half of it from InF₃ alone) and 0.33 eV (35%) for 4 reactions that form gaseous acetylacetonates. In the first two groups its values mostly lie above the enthalpies. On r²SCAN+rVV10's structures the four shares were 4, 8, 50 and 52% in HSE06-D3(BJ); 11, 10, 39 and 46% in rev-vdW-DF2; 43, 42, 41 and 53% in RPBE; 4, 5, 35 and 24% in ωB97M-V.", "Energies are electronic ones, extrapolated to no smearing, with no zero-point, thermal or entropy terms and no spin–orbit coupling. They hold for this slab and coverage, and the slab's size wasn't varied for this case.", "These are differences between minima. No barrier was calculated, nor any decomposition of the ligands, and each gas is the one written molecule, though some would condense or form larger ones."], "doubts": ["The slab is undoped, so the field of the crystal's spontaneous polarisation isn't screened by carriers."], "values": [{"quantity": "energy to take up the last ligand from its acid", "definition": "[the surface with 1 Me₂amd on its Ga atom and 1 F fewer] + H(Me₂amd) → [the surface with 2 Me₂amd on its Ga atom and 2 F fewer] + HF", "eV": {"r²SCAN+rVV10": 1.92, "HSE06-D3(BJ)": 1.79, "rev-vdW-DF2": 2.08, "ωB97M-V": 1.86}}], "notes": ["With 1 Me₂amd, 5 of the surface's own F have gone to new sites, and that state's energy includes this, on which the methods can differ much.", "In the search for the surface with 2 Me₂amd on its Ga atom and 2 F fewer, the learned potential met a form 3.38 eV below the given one, in which a ligand was no longer bonded to the reacting atom, and which DFT didn't calculate. That form was passed over, so the state may be metastable.", "With 2 Me₂amd, the Ga atom has moved 5.2 Å from its site, and is already partly removed, with no bond left to the N of the crystal."], "states": {"about": "All of these are r²SCAN+rVV10's, unless a key names another method. An atom's number is its place in the cell, and a bonded neighbour is any atom within about 1.3 times the sum of the covalent radii. A slab's gap and edges are those of the whole thin slab at its k-points, surface states and underside included, so they aren't the material's own. The dipole is the whole cell's, and is positive where its positive end is on top. Numbers differ from state to state. Positions are those of the reacting atom, its ligands and their bonded neighbours, or of the atoms around a vacancy, with the vacuum along +z.", "each": [{"state": "the starting surface", "formula": "Ga₆₄N₆₄H₁₂F₁₂", "bonded_neighbours_Å": {"Ga127": "N107 1.98, N111 1.98, N100 1.99, F144 2.08, F147 2.12, F151 2.23"}, "bonds_that_tie_it_to_the_surface_Å": {"Ga127": [1.98, 1.98, 1.99, 2.08, 2.12, 2.23]}, "bader_charges_e": {"Ga127": 1.9}, "gap_eV": {"r²SCAN+rVV10": 2.46, "HSE06-D3(BJ)": 3.31}, "band_edges_from_the_vacuum_eV": {"r²SCAN+rVV10": {"highest_filled": -8.17, "lowest_empty": -5.71}, "HSE06-D3(BJ)": {"highest_filled": -8.77, "lowest_empty": -5.46}}, "dipole_e_Å": -3.0, "positions_Å": "N100 4.76 9.99 14.63; N107 3.06 7.34 14.71; N111 1.66 10.11 14.63; Ga127 3.17 9.15 15.49; F144 3.44 10.85 16.66; F147 4.53 8.06 16.69; F151 1.40 8.51 16.68"}, {"state": "the surface with 1 Me₂amd on its Ga atom and 1 F fewer", "formula": "Ga₆₄C₄H₂₁N₆₆F₁₁", "other_starts_relaxed_by_dft_lie_higher_by_eV": [0.0, 0.03, 0.04], "bonded_neighbours_Å": {"Ga127": "N152 1.92, N107 1.94, N100 1.94, N111 1.96"}, "bonds_that_tie_it_to_the_surface_Å": {"Ga127": [1.94, 1.94, 1.96]}, "ligands'_bonds_to_metal_atoms_Å": ["Me₂amd: N152–Ga127 1.92, N156–Ga116 1.91"], "rise_from_its_starting_place_Å": -0.07, "bader_charges_e": {"Ga127": 1.71, "N152": -1.33, "N156": -1.32, "sum over the ligands": -0.37}, "gap_eV": {"r²SCAN+rVV10": 1.78, "HSE06-D3(BJ)": 2.59}, "dipole_e_Å": -2.46}, {"state": "the surface with 2 Me₂amd on its Ga atom and 2 F fewer", "formula": "Ga₆₄C₈H₃₀N₆₈F₁₀", "other_starts_relaxed_by_dft_lie_higher_by_eV": [0.87, 0.88, 0.88, 0.98], "bonded_neighbours_Å": {"Ga127": "F148 1.75, F144 1.82, N151 1.96, N170 1.96"}, "bonds_that_tie_it_to_the_surface_Å": {"Ga127": [1.82]}, "ligands'_bonds_to_metal_atoms_Å": ["Me₂amd: N151–Ga114 2.15, N151–Ga127 1.96, N155–Ga121 2.00", "Me₂amd: N166–Ga122 2.01, N170–Ga126 2.13, N170–Ga127 1.96"], "rise_from_its_starting_place_Å": 2.47, "bader_charges_e": {"Ga127": 1.9, "N151": -1.24, "N155": -1.33, "N166": -1.33, "N170": -1.25, "sum over the ligands": -0.64}, "gap_eV": {"r²SCAN+rVV10": 1.56, "HSE06-D3(BJ)": 2.4}, "band_edges_from_the_vacuum_eV": {"r²SCAN+rVV10": {"highest_filled": -5.14, "lowest_empty": -3.58}, "HSE06-D3(BJ)": {"highest_filled": -5.76, "lowest_empty": -3.35}}, "dipole_e_Å": -1.42, "positions_Å": "Ga114 3.13 14.62 15.36; Ga121 1.62 11.90 15.30; Ga122 7.90 11.93 15.37; Ga126 6.38 14.63 15.38; Ga127 4.72 13.43 17.96; F144 4.75 11.82 17.10; F148 4.72 13.17 19.69; N151 2.97 14.16 17.45; C152 2.92 15.44 18.23; C153 2.06 13.16 17.96; C154 1.52 13.36 19.33; N155 1.83 12.08 17.28; C156 1.27 10.90 17.96; H157 3.63 16.15 17.79; H158 1.93 15.88 18.16; H159 3.20 15.28 19.27; H160 2.30 13.25 20.08; H161 0.72 12.65 19.52; H162 1.11 14.36 19.40; H163 0.18 10.94 17.97; H164 1.61 10.02 17.40; H165 1.65 10.82 18.97; N166 7.74 12.21 17.36; C167 8.46 11.18 18.12; C168 7.35 13.25 18.02; C169 7.78 13.44 19.44; N170 6.45 14.21 17.46; C171 6.56 15.54 18.16; H172 7.83 10.79 18.91; H173 9.40 11.57 18.50; H174 8.69 10.34 17.47; H175 8.81 13.81 19.41; H176 7.77 12.49 19.97; H177 7.16 14.14 19.98; H178 6.09 15.52 19.15; H179 7.61 15.82 18.24; H180 6.04 16.30 17.58"}, {"state": "H(Me₂amd)", "formula": "C₄H₁₀N₂", "other_starts_relaxed_by_dft_lie_higher_by_eV": [0.05], "bonded_neighbours_Å": {"H1": "N2 1.00"}, "bader_charges_e": {"H1": 0.39, "N6": -1.24}}, {"state": "HF", "formula": "HF", "bonded_neighbours_Å": {"H1": "F2 0.92"}, "bader_charges_e": {"H1": 0.72, "F2": -0.72}}]}, "run_times": ["r²SCAN+rVV10 relaxation in our DFT code, with the learned potential PET-MAD choosing the steps, 10 runs (152 to 180 atoms): 86 to 380 s each on 16 vCPUs (AMD EPYC, AMD EPYC 9755, Intel Xeon, Intel Xeon 6975P-C).", "r²SCAN+rVV10 single point in our DFT code, with a search for lower electronic states, 10 runs (152 to 180 atoms): 94 to 342 s each on 16 vCPUs (AMD EPYC, AMD EPYC 9755, Intel Xeon, Intel Xeon 6975P-C).", "search for low forms with the learned potential PET-MAD and D3(BJ), 4 runs (152 to 180 atoms): 2,043 to 6,022 s each on 16 vCPUs (AMD EPYC, Intel Xeon).", "rev-vdW-DF2 single point in our DFT code, with a search for lower electronic states, 3 runs (152 to 180 atoms): 152 to 170 s each on 16 vCPUs (AMD EPYC 9755, Intel Xeon).", "RPBE single point in our DFT code, with a search for lower electronic states, 3 runs (152 to 180 atoms): 86 to 164 s each on 16 vCPUs (AMD EPYC 9755, Intel Xeon, Intel Xeon 6975P-C).", "HSE06-D3(BJ) single point in our DFT code, with a search for lower electronic states (152 atoms): 371 s on 16 vCPUs (AMD EPYC).", "ωB97M-V single point in our DFT code, with a search for lower electronic states (152 atoms): 1,435 s on 16 vCPUs (Intel Xeon).", "HSE06-D3(BJ) single point in our DFT code, with a search for lower electronic states, 2 runs (166 to 180 atoms): 20 to 28 s each on one H100.", "ωB97M-V single point in our DFT code, with a search for lower electronic states, 2 runs (166 to 180 atoms): 45 to 66 s each on one H100.", "search for a molecule's low forms with the learned potential OrbMol-v2, 2 runs (2 to 16 atoms): 16 to 80 s each on 8 vCPUs (AMD EPYC).", "r²SCAN+rVV10 relaxation of a molecule in our DFT code, with the learned potential OrbMol-v2 choosing the steps, 3 runs (2 to 16 atoms): 12 to 30 s each on 16 vCPUs (AMD EPYC).", "r²SCAN+rVV10 single point of a molecule in our DFT code, with a search for lower electronic states, 3 runs (2 to 16 atoms): 32 to 47 s each on 8 vCPUs (AMD EPYC).", "rev-vdW-DF2 single point of a molecule in our DFT code, with a search for lower electronic states, 2 runs (2 to 16 atoms): 18 to 47 s each on 8 vCPUs (AMD EPYC).", "RPBE single point of a molecule in our DFT code, with a search for lower electronic states, 2 runs (2 to 16 atoms): 9 to 29 s each on 8 vCPUs (AMD EPYC).", "HSE06-D3(BJ) single point of a molecule in our DFT code, with a search for lower electronic states (16 atoms): 27 s on 16 vCPUs (AMD EPYC).", "ωB97M-V single point of a molecule in our DFT code, with a search for lower electronic states (16 atoms): 129 s on 16 vCPUs (AMD EPYC).", "HSE06-D3(BJ) single point of a molecule in our DFT code, with a search for lower electronic states (2 atoms): 19 s on 8 vCPUs (AMD EPYC).", "ωB97M-V single point of a molecule in our DFT code, with a search for lower electronic states (2 atoms): 66 s on 8 vCPUs (AMD EPYC)."]}